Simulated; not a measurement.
{"series": "CH2NCCH* → CHCN* + CH2*, on the clean faces of conductors", "what_changes": "the face", "about": "These values are gathered from the members' own records, and the series may have further members that aren't given here. A pair of members is compared in the methods that have both. The methods disagree on it if two put it in opposite orders, each by more than any stated margin, and it's otherwise too close to tell if one is within that margin. Signs are counted likewise. A percentage is null where the mean size is within the margin. Agreement between methods doesn't show that they're right.", "quantities": [{"quantity": "the reaction's energy, in eV", "methods_and_checks": ["Plane-wave PAW DFT. rev-vdW-DF2 made the structures and vibrations, from starts that learned potentials proposed, and r²SCAN+rVV10, optB88-vdW and RPBE are single points on those structures. optB88-vdW is close kin to rev-vdW-DF2, so their agreement shows little, and RPBE has no dispersion, so it binds large fragments too weakly. A star marks what is adsorbed. Each fragment is alone in its cell on a clean face, where a film that grows is crowded and rough. Energies are electronic, with no zero-point energy unless they say so. Against 9 binding energies of H, O and small molecules on Ru, Rh and Ir, derived from measurements, the mean absolute error was 0.33 eV (29% of the mean size) in rev-vdW-DF2, 0.49 (43%) in r²SCAN+rVV10, 0.33 (29%) in optB88-vdW and 0.29 (25%) in RPBE. In rev-vdW-DF2, all of them were too strong. RPBE's error is mostly that of NH₃ and two alkanes, which it binds too weakly or not at all. In rev-vdW-DF2, 7 differences between them of over 0.2 eV (0.61 on average) were 25% off, and 100% had the right sign. So rev-vdW-DF2 missed our pass mark (0.2 eV and 25%, with differences under 50% off and 85% right in sign). Trends between faces are barely tested. No measured case had a halogen, a precursor or a large ligand, or was on Mo or a compound."], "members": [{"member": "η₂-CuAl(001)", "rev-vdW-DF2": -0.47, "r²SCAN+rVV10": -0.36, "optB88-vdW": -0.6, "RPBE": -0.51}, {"member": "θ-CuAl₂(101)", "rev-vdW-DF2": -0.53, "r²SCAN+rVV10": -0.6, "optB88-vdW": -0.56, "RPBE": -0.6}], "agreement": {"margin": 0.05, "all methods but RPBE": {"on_each_member's_sign": {"agree": 2, "disagree": 0}, "on_each_pair's_order": {"agree": 0, "disagree": 0, "too_close_to_tell": 1}}, "all methods": {"on_each_member's_sign": {"agree": 2, "disagree": 0}, "on_each_pair's_order": {"agree": 0, "disagree": 0, "too_close_to_tell": 1}}, "r²SCAN+rVV10 against rev-vdW-DF2": {"on_each_member's_sign": {"agree": 2, "disagree": 0}, "on_each_pair's_order": {"agree": 1, "disagree": 0}, "mean_difference": 0.02, "mean_absolute_difference_as_percent_of_the_mean_size": 18.0, "mean_absolute_difference_in_changes_between_members_as_percent_of_their_mean_size": 300.0}, "optB88-vdW against rev-vdW-DF2": {"on_each_member's_sign": {"agree": 2, "disagree": 0}, "on_each_pair's_order": {"agree": 0, "disagree": 0, "too_close_to_tell": 1}, "mean_difference": -0.08, "mean_absolute_difference_as_percent_of_the_mean_size": 16.0, "mean_absolute_difference_in_changes_between_members_as_percent_of_their_mean_size": 166.7}, "RPBE against rev-vdW-DF2": {"on_each_member's_sign": {"agree": 2, "disagree": 0}, "on_each_pair's_order": {"agree": 1, "disagree": 0}, "mean_difference": -0.055, "mean_absolute_difference_as_percent_of_the_mean_size": 11.0, "mean_absolute_difference_in_changes_between_members_as_percent_of_their_mean_size": 50.0}}}, {"quantity": "the barrier, as the rise from the reactants to the highest of them, the top and the products, in eV", "methods_and_checks": ["Plane-wave PAW DFT. rev-vdW-DF2 made the structures and vibrations, from starts that learned potentials proposed, and r²SCAN+rVV10, optB88-vdW and RPBE are single points on those structures. optB88-vdW is close kin to rev-vdW-DF2, so their agreement shows little, and RPBE has no dispersion, so it binds large fragments too weakly. A star marks what is adsorbed. Each fragment is alone in its cell on a clean face, where a film that grows is crowded and rough. Energies are electronic, with no zero-point energy unless they say so. Against 15 barriers of small molecules on Ru, Rh, Ir and NiAl, derived from measurements (three are those of functionals that match molecular beams, one of them RPBE), the mean absolute error was 0.41 eV (46% of the mean size) in rev-vdW-DF2, 0.50 (55%) in r²SCAN+rVV10, 0.35 (39%) in optB88-vdW and 0.16 (18%) in RPBE. On average rev-vdW-DF2 put the 7 from the gas 0.56 eV (77%) too low, the 5 splittings on the surface 0.29 eV (31%) too low and the 3 recombinations 0.28 eV (22%) too high. In rev-vdW-DF2, 29 differences between them of over 0.2 eV (0.87 on average) were 58% off, and 86% had the right sign. So rev-vdW-DF2 missed our pass mark (0.2 eV and 25%, with differences under 50% off and 85% right in sign). RPBE met it. Trends between faces are barely tested. No measured case had a halogen, a precursor or a large ligand, or was on Mo or a silicide."], "members": [{"member": "η₂-CuAl(001)", "rev-vdW-DF2": 1.36, "r²SCAN+rVV10": 1.3, "optB88-vdW": 1.23, "RPBE": 1.25}, {"member": "θ-CuAl₂(101)", "rev-vdW-DF2": 1.07, "r²SCAN+rVV10": 1.07, "optB88-vdW": 1.08, "RPBE": 0.97}], "agreement": {"margin": 0.05, "all methods but RPBE": {"on_each_member's_sign": {"agree": 2, "disagree": 0}, "on_each_pair's_order": {"agree": 1, "disagree": 0}}, "all methods": {"on_each_member's_sign": {"agree": 2, "disagree": 0}, "on_each_pair's_order": {"agree": 1, "disagree": 0}}, "r²SCAN+rVV10 against rev-vdW-DF2": {"on_each_member's_sign": {"agree": 2, "disagree": 0}, "on_each_pair's_order": {"agree": 1, "disagree": 0}, "mean_difference": -0.03, "mean_absolute_difference_as_percent_of_the_mean_size": 2.5, "mean_absolute_difference_in_changes_between_members_as_percent_of_their_mean_size": 20.7}, "optB88-vdW against rev-vdW-DF2": {"on_each_member's_sign": {"agree": 2, "disagree": 0}, "on_each_pair's_order": {"agree": 1, "disagree": 0}, "mean_difference": -0.06, "mean_absolute_difference_as_percent_of_the_mean_size": 5.8, "mean_absolute_difference_in_changes_between_members_as_percent_of_their_mean_size": 48.3}, "RPBE against rev-vdW-DF2": {"on_each_member's_sign": {"agree": 2, "disagree": 0}, "on_each_pair's_order": {"agree": 1, "disagree": 0}, "mean_difference": -0.105, "mean_absolute_difference_as_percent_of_the_mean_size": 8.6, "mean_absolute_difference_in_changes_between_members_as_percent_of_their_mean_size": 3.4}}}]}